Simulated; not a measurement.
{"formula": "Zr4InC3", "space_group": "P6_3/mmc", "property": "electric field gradients and quadrupole couplings", "method": {"name": "r²SCAN", "program": "dft", "known_error": "In our tests on 74 crystals, 83 quadrupole couplings of various elements lay typically 10% from the measured ones, and within 25% four times in five, though small ones can be far off."}, "notes": ["The gradients are for atoms at rest. Vzz is the tensor's principal value of largest size. A coupling is the size of eQVzz/h, for the isotope's tabulated quadrupole moment Q (Stone, IAEA, INDC(NDS)-0833, 2021). A site's number counts its element's sites in the structure's order.", "Spin–orbit coupling is left out, which can move the gradients at and beside In. In our tests it moved some heavy elements' by next to nothing, and Bi's in Bi₂Se₃ by over half."], "caution": "Some of these results are doubtful; see the notes after them.", "values": {"sites": {"Zr1": {"Vzz_1e21_V_per_m2": 5.96, "asymmetry": 0.0, "isotope": "91Zr", "quadrupole_coupling_size_MHz": 25.3, "highest_NQR_line_MHz": 7.6}, "Zr2": {"Vzz_1e21_V_per_m2": 0.08, "asymmetry": 0.0, "isotope": "91Zr", "quadrupole_coupling_size_MHz": 0.346, "highest_NQR_line_MHz": 0.104}, "In": {"Vzz_1e21_V_per_m2": -25.4, "asymmetry": 0.0, "Vzz_axis": "along c", "isotope": "115In", "quadrupole_coupling_size_MHz": 475, "highest_NQR_line_MHz": 79.1}, "C1": {"Vzz_1e21_V_per_m2": 0.64, "asymmetry": 0.0}, "C2": {"Vzz_1e21_V_per_m2": 0.53, "asymmetry": 0.0}}}, "structure": {"cell": {"a": 3.361, "c": 25.765}, "sites": [["Zr", "4e", 0, 0, 0.1522], ["Zr", "4f", "1/3", "2/3", 0.0505], ["In", "2c", "1/3", "2/3", 0.25], ["C", "2a", 0, 0, 0], ["C", "4f", "1/3", "2/3", 0.608]], "relaxed_in": "r²SCAN", "starting_structure": "a calculated one from the Open Quantum Materials Database"}, "ground_state": {"method": "r²SCAN", "program": "dft", "energy_above_hull_meV_per_atom": 0, "magnetic_order": "none"}, "notes_on_the_results": {"notes": ["By Löwdin's projections, In's p orbital along the axis of Vzz holds 1.06 electrons, and the two across it 0.64 each on average. These counts move charge from anions to cations, so they compare only between sites with like neighbours, and to about 0.03 electron. In our tests such counts followed large changes of a gradient, but not always those of about 10%.", "At Zr1, Zr2, C1 and C2, a coarser mesh of k-points may change the gradient by up to a quarter, or by 0.04 × 10²¹ V/m² where it is small."]}, "run_times": {"this_property": ["r²SCAN single point with electric field gradients (16 atoms, 1,083 k-points): 9 s on 16 vCPUs (AMD EPYC).", "r²SCAN single point with electric field gradients (16 atoms, 450 k-points): 22 s on 4 vCPUs (AMD EPYC).", "r²SCAN single point (16 atoms, 450 k-points): 32 s on 4 vCPUs (AMD EPYC).", "Together these used 6.0 vCPU-minutes."]}}